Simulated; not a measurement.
{"formula": "CoSO4", "space_group": "Pnma", "property": "magnetic ground state among collinear orders", "method": {"name": "r²SCAN+U (U = 2.3 eV on Co)", "program": "dft", "known_error": "On oxides and halides with a U in our tests, it told rightly whether a magnet has a net moment or is an antiferromagnet in 158 of 184, missed measured ordered moments by 0.3 μB on average, and gave an order to 10 of 11 that really have none."}, "notes": ["The moments are spins alone, and a site's is that within a sphere whose radius is about 0.4 of its atom's shortest bond.", "In our tests on oxides, the gap in r²SCAN with a U missed measured ones by 0.5 eV on average, and was about as often too wide as too narrow."], "caution": "Some of these results are doubtful; see the notes after them.", "structure": {"cell": {"a": 8.636, "b": 6.693, "c": 4.746}, "sites": [["Co", "4a", 0, 0, 0], ["S", "4c", 0.1792, 0.25, 0.4783], ["O", "4c", 0.1259, 0.25, 0.776], ["O", "4c", 0.3534, 0.25, 0.462], ["O", "8d", 0.126, 0.0665, 0.3409]], "relaxed_in": "r²SCAN+U (U = 2.3 eV on Co)", "starting_structure": "a measured one from the Crystallography Open Database"}, "values": {"magnetic_order": "antiferromagnetic", "kind_of_order_is_decided_in_this_method": true, "net_moment_μB_per_formula_unit": 0.0, "site_moments_μB": {"Co": [2.61, -2.61]}, "list_of_orders": [{"order": "the ground state's order (spins opposed in all of the Co–Co pairs at 3.35 Å, none at 4.75 Å and none at 4.93 Å)", "energy_meV_per_magnetic_atom": -6.4}, {"order": "spins opposed in none of the Co–Co pairs at 3.35 Å, all at 4.75 Å and half at 4.93 Å", "energy_meV_per_magnetic_atom": -5.3}, {"order": "spins opposed in half of the Co–Co pairs at 3.35 Å, all at 4.75 Å and half at 4.93 Å", "energy_meV_per_magnetic_atom": -5.2}, {"order": "spins opposed in all of the Co–Co pairs at 3.35 Å, none at 4.75 Å and half at 4.93 Å", "energy_meV_per_magnetic_atom": -4.7}, {"order": "parallel spins", "energy_meV_per_magnetic_atom": 0}]}, "measured": ["The measured magnetic order is antiferromagnetic, at 4.2 K, by neutron diffraction (Ballestracci et al., Journal of Applied Physics, 1963).", "A real order can be non-collinear, or repeat over a longer distance than any of the few arrangements that are calculated."], "ground_state": {"method": "r²SCAN+U", "program": "dft", "energy_above_hull_meV_per_atom": 0}, "notes_on_the_results": {"notes": ["By their coarse meshes of k-points, the list's energies can be several meV off.", "Spins are opposed in all of the Co–Co pairs at 3.35 Å and in none at 4.75 Å. The spins form alternating (010) layers, 3.3 Å apart.", "This is the lowest state found from 16 collinear starts. The list's distances and energies, per Co, are from rougher runs with fewer k-points, on the structure relaxed from parallel spins. With the full k-points, and relaxed only where that promised a gain, this state lies 6.4 meV per Co below parallel spins. The list leaves out further states, from −4.1 up.", "The electrons with a U may settle in several states, and this is the lowest that a search found in this cell."]}}